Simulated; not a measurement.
{"formula": "AgCuCrF6", "space_group": "C2/c", "property": "electric field gradients and quadrupole couplings", "method": {"name": "r²SCAN+U (U = 3 eV on Cu and 1 eV on Cr)", "program": "dft", "known_error": "In our tests on 74 crystals, none a known magnet or with a U, 83 quadrupole couplings lay typically 10% from the measured ones, but small ones can be far off, and in four salts with nearly degenerate d orbitals Fe's Mössbauer splittings were mostly 1.6 to 3 times too large."}, "notes": ["The gradients are for atoms at rest. Vzz is the tensor's principal value of largest size. A coupling is the size of eQVzz/h, for the isotope's tabulated quadrupole moment Q (Stone, IAEA, INDC(NDS)-0833, 2021). A site's number counts its element's sites in the structure's order.", "The gradients are those of the magnetic state, whose order, uneven filling of the orbitals or slight distortion can give a site a gradient or an asymmetry that the structure's symmetry forbids. Where it makes a site's atoms differ, the largest is given. An NQR line leaves out the hyperfine field of that order, which would split it.", "The remaining notes are on the crystal's structure and ground state.", "In our tests on five chlorides and bromides, the gap in r²SCAN with a U was up to 1.5 eV too narrow. We have tested no fluoride, whose gap may be several eV too narrow.", "r²SCAN+U can choose the wrong magnetic order, or give one to a crystal that really has none.", "Where Cu is beyond divalent, the gap and the moments can be false: r²SCAN with a U gave both to LaCuO₃, whose films are paramagnetic metals (Wang et al., arXiv:2504.07369, 2025).", "With a U, an order of the d orbitals can distort a crystal far more than it really does."], "caution": "Some of these results are doubtful; see the notes after them.", "values": {"sites": {"Ag": {"Vzz_1e21_V_per_m2": 3.24, "asymmetry": 0.79}, "Cu": {"Vzz_1e21_V_per_m2": 28.8, "asymmetry": 0.06, "Vzz_axis": "towards a neighbouring F", "isotope": "63Cu", "quadrupole_coupling_size_MHz": 153, "highest_NQR_line_MHz": 76.6}, "Cr": {"Vzz_1e21_V_per_m2": -1.38, "asymmetry": 0.55, "isotope": "53Cr", "quadrupole_coupling_size_MHz": 5.02, "highest_NQR_line_MHz": 2.63}, "F1": {"Vzz_1e21_V_per_m2": -7.93, "asymmetry": 0.82}, "F2": {"Vzz_1e21_V_per_m2": -9.04, "asymmetry": 0.53}, "F3": {"Vzz_1e21_V_per_m2": -7.47, "asymmetry": 0.68}}}, "structure": {"cell": {"a": 5.166, "b": 9.226, "c": 10.294, "beta": 90.63}, "sites": [["Ag", "4a", 0, 0, 0], ["Cu", "4e", 0, 0.3299, 0.25], ["Cr", "4e", 0, 0.6645, 0.25], ["F", "8f", 0.1407, 0.4881, 0.6494], ["F", "8f", 0.185, 0.1868, 0.6528], ["F", "8f", 0.2, 0.1777, 0.1407]], "relaxed_in": "r²SCAN+U (U = 3 eV on Cu and 1 eV on Cr)", "starting_structure": "a calculated one from the Alexandria database"}, "ground_state": {"method": "r²SCAN+U", "program": "dft", "energy_above_hull_meV_per_atom": 32, "magnetic_order": "antiferromagnetic"}, "notes_on_the_results": {"notes": ["By Löwdin's projections, Cu's d orbitals hold 9.16 electrons, and dxy + dx²−y² − (dxz + dyz)/2 − dz² is +0.80, with z along the axis of Vzz. These counts move charge from anions to cations, so they compare only between sites with like neighbours, and to about 0.03 electron. A positive imbalance makes Vzz more positive, but uneven p orbitals, which aren't counted, often outweigh it.", "Where the asymmetry is near 1, Vzz's sign and axis say little.", "The remaining notes are on the crystal's structure and ground state.", "The crystal's relaxation began in space group P-31c with 18 atoms in the primitive cell, and didn't keep that symmetry.", "The electrons with a U may settle in several states, and this is the lowest that a search found in this cell."]}, "run_times": {"this_property": ["r²SCAN+U single point with electric field gradients (36 atoms, 80 k-points, spin-polarised): 62 s on 16 vCPUs (AMD EPYC).", "r²SCAN+U single point (36 atoms, 80 k-points, spin-polarised): 72 s on 16 vCPUs (AMD EPYC).", "Together these used 36 vCPU-minutes."]}}